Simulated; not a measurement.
{"formula": "K2CeUO6", "space_group": "Fm-3m", "property": "Bader charges", "method": {"name": "r²SCAN, with Bader's analysis of the density", "program": "our DFT code", "known_error": "In our tests on over 100 crystals, our DFT code's and VASP's mean charges of an element differed by 0.01 e in the median, and by about 0.3 e at most, in perchlorates, where our DFT code's match a calculation with all the electrons."}, "notes": ["A Bader charge is not an oxidation state: in a salt it's usually smaller, and in an alloy it also counts how the atoms share the space.", "Our own script averages the atoms' charges, and gives any maximum of the density on a bond between two like atoms of a non-metal or metalloid to those atoms.", "The values leave out spin–orbit coupling.", "The remaining notes are on the crystal's structure and ground state.", "Where empty 5f levels set the gap, that in r²SCAN can be far narrower than a hybrid functional's, and we haven't tested it against measurement.", "With spin–orbit coupling a gap in r²SCAN is usually too narrow, so it needn't be nearer the real one than the gap without."], "structure": {"cell": {"a": 8.646}, "sites": [["K", "8c", 0.25, 0.25, 0.25], ["Ce", "4a", 0, 0, 0], ["U", "4b", 0.5, 0.5, 0.5], ["O", "24e", 0.2594, 0, 0]], "relaxed_in": "r²SCAN", "starting_structure": "a calculated one from the Alexandria database"}, "values": {"mean_charges_e": {"K": 0.86, "Ce": 2.39, "U": 2.98, "O": -1.18}, "mean_basin_volumes_Å3": {"K": 18.8, "Ce": 15.7, "U": 14.1, "O": 15.7}}, "ground_state": {"method": "r²SCAN", "program": "our DFT code", "energy_above_hull_meV_per_atom": 32, "magnetic_order": "none"}, "run_times": {"this_property": ["Our DFT code, r²SCAN single point with Bader charges (10 atoms, 6×6×6 k-mesh): 16 s on 4 vCPUs (Intel Xeon)."]}}